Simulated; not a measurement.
{"formula": "V6NiIr5", "space_group": "P2/m", "property": "altermagnetism and spin splitting", "method": {"name": "r²SCAN", "program": "dft", "known_error": "Its classing of a given order agreed with a second analysis for all 137 antiferromagnets in our tests, so it is as sure as the calculated order and structure."}, "notes": ["The values leave out spin–orbit coupling.", "The remaining notes are on the crystal's structure and ground state.", "r²SCAN can give a metal moments that are too large, or that the real one lacks, and can choose the wrong order."], "values": {"is_altermagnet": false, "largest_spin_moment_within_a_sphere_μB": 0.78}, "structure": {"cell": {"a": 4.534, "b": 5.456, "c": 6.523, "beta": 92.81}, "sites": [["V", "2i", 0, 0.2473, 0], ["V", "4o", 0.3393, 0.2474, 0.6658], ["Ni", "1d", 0.5, 0, 0], ["Ir", "1e", 0.5, 0.5, 0], ["Ir", "2m", 0.1645, 0, 0.3252], ["Ir", "2n", 0.1674, 0.5, 0.3339]], "relaxed_in": "r²SCAN", "starting_structure": "a calculated one from the Alexandria database"}, "ground_state": {"method": "r²SCAN", "program": "dft", "energy_above_hull_meV_per_atom": 54, "magnetic_order": "antiferromagnetic"}, "notes_on_the_results": {"notes": ["In the calculated order, spins are parallel out to 2.70 Å, and opposed in all of the V1–V2 pairs at 2.73 Å and in all of the V2–V2 pairs at 2.76 Å. An element's sites are numbered as they come in the structure. The real crystal's pattern can be another.", "It isn't an altermagnet, since a translation takes one spin's atoms to the other's, which makes the two spins' bands the same at every k-point. None of the orders that were searched is one."]}}